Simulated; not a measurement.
{"formula": "HfPd8In2", "space_group": "C2/m", "property": "optical response and colour of a metal", "method": {"name": "r²SCAN", "program": "dft", "known_error": "In our tests on 21 metals, its reflectance near 633 nm missed the measured one by 4 percentage points in the median, but by 19 to 28 in copper, TiN and AuAl₂, and in an earlier test by 38 in VN."}, "notes": ["The spectrum is that of independent particles, without local fields or spin–orbit coupling. The free electrons' damping isn't calculated, but taken as 0.1 eV. The transitions between bands are smeared by 0.1 eV, and their lifetimes, which would smooth peaks and dips, are left out.", "A reflectance is a flat surface's at normal incidence, and the colour is that of its mirror reflection in daylight. They and ε are means over polarisations. The film is free-standing and has that mean ε, and the sunlight is AM1.5G. The sphere is far smaller than the wavelength, and a value for a range is a mean over photon energy.", "The lowest plasmon is taken as the first energy at which ε₁ rises through zero with an ε₂ under 2, or under 5 if that zero is sharp."], "values": {"unscreened_plasma_energy_of_free_electrons_eV": 3.82, "least_unscreened_plasma_energy_over_polarisations_eV": 3.64, "polarisation_of_plasmon_and_onset": "none, as they are those of the mean ε", "lowest_plasmon_eV": null, "interband_onset_eV": null, "reflectance_percent": {"450 nm": 54, "550 nm": 54, "633 nm": 57, "650 nm": 57}, "permittivity_at_633_nm": {"ε1": -3.1, "ε2": 20}, "interband_ε2": {"0.5 eV": 91, "0.75 eV": 58, "1 eV": 35, "1.25 eV": 27, "1.5 eV": 22, "2 eV": 20, "3 eV": 15, "5 eV": 6.9}, "plasmonic_quality_−ε1/ε2_at_633_nm": 0.15, "colour_CIELAB": {"L*": 79, "a*": 2, "b*": 0, "C*": 2}, "sunlight_absorbed_by_an_opaque_piece_percent": 39, "daylight_through_a_10_nm_film_percent": 24, "width_of_hyperbolic_range_eV": 0.0, "absorption_of_a_small_sphere_in_water_um2_per_um3": {"400 to 700 nm": 15, "700 to 1350 nm": 5.4}, "mean_interband_ε2_from_800_to_2500_nm": 42}, "structure": {"cell": {"a": 14.269, "b": 4.089, "c": 6.391, "beta": 107.42}, "sites": [["Hf", "2a", 0, 0, 0], ["Pd", "4i", 0.0938, 0, 0.45], ["Pd", "4i", 0.1777, 0, 0.9151], ["Pd", "4i", 0.3624, 0, 0.8188], ["Pd", "4i", 0.4608, 0, 0.2734], ["In", "4i", 0.2815, 0, 0.3464]], "relaxed_in": "r²SCAN", "starting_structure": "a calculated one from the Alexandria database"}, "ground_state": {"method": "r²SCAN", "program": "dft", "energy_above_hull_meV_per_atom": 87, "magnetic_order": "none"}, "notes_on_the_results": {"notes": ["The free electrons' plasma energy is 3.82 eV (4.0 along b, 3.8 at 47° from c and 3.6 at 30° from a). The mean ε₁ first rises through zero at 9.44 eV, but with an ε₂ of 2.3 that is too damped to count as a plasmon. With such a loss a zero counts only if its width is under a fifth of its energy, and this one's width is 5.14 eV. The mean ε has no plasmon up to 24 eV.", "The mean ε₂ of the transitions between bands is already over 1 at 0.3 eV, the lowest energy that is looked at, so no onset is given.", "At 633 nm, depending on the polarisation, the reflectance runs from 54 to 59%, a contrast of 4 points by the unrounded values.", "The absorption of a small sphere of it in water has no strong, clear peak between 0.5 and 5 eV, but rises to 70 μm² per μm³ by 5 eV. The sphere's plasmon needs ε₁ near −3.5 and a small ε₂.", "From 2.12 eV to 2.59 eV, ε₁ is negative for one polarisation and positive for another, and that is the widest of several such stretches. But to count as hyperbolic it has to be larger in size than ε₂ in both, and no such range is 0.05 eV wide. Within that stretch it comes nearest at 2.44 eV, where ε is −4.1 + 20i at 50° from a and 0.85 + 17i at 33° from c."]}, "run_times": {"this_property": ["r²SCAN single point with independent-particle optics (11 atoms, 384 k-points, 199 bands, k·p interpolation between the k-points): 2.1 min on 16 vCPUs (Intel Xeon)."]}}